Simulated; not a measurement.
{"formula": "La2Pt4AgSb3", "space_group": "P-4m2", "property": "Bader charges", "method": {"name": "r²SCAN, with Bader's analysis of the density", "program": "our DFT code", "known_error": "In our tests on over 100 crystals, our DFT code's and VASP's mean charges of an element differed by 0.01 e in the median, and by about 0.3 e at most, in perchlorates, where our DFT code's match a calculation with all the electrons."}, "notes": ["Sites are numbered by element in the order of the structure's list, and are given only where an element's atoms differ by 0.05 e or more.", "A Bader charge is not an oxidation state: in a salt it's usually smaller, and in an alloy it also counts how the atoms share the space.", "Our own script averages the atoms' charges, and gives any maximum of the density on a bond between two like atoms of a non-metal or metalloid to those atoms.", "Electrons between the atoms, as in an electride, count as an atom's unless the density has a maximum there.", "The values leave out spin–orbit coupling."], "values": {"mean_charges_e": {"La": 1.68, "Pt": -1.05, "Ag": -0.03, "Sb": 0.3}, "charges_of_unlike_sites_e": {"Pt1": -0.99, "Pt2": -0.99, "Pt3": -1.11, "Sb1": 0.22, "Sb2": 0.34}, "mean_basin_volumes_Å3": {"La": 22.7, "Pt": 24.0, "Ag": 18.6, "Sb": 21.4}}, "structure": {"cell": {"a": 4.62, "c": 10.497}, "sites": [["La", "2g", 0, 0.5, 0.2431], ["Pt", "1a", 0, 0, 0], ["Pt", "1b", 0.5, 0.5, 0], ["Pt", "2g", 0, 0.5, 0.6274], ["Ag", "1c", 0.5, 0.5, 0.5], ["Sb", "1d", 0, 0, 0.5], ["Sb", "2g", 0, 0.5, 0.8713]], "relaxed_in": "r²SCAN", "starting_structure": "a calculated one from the Alexandria database"}, "ground_state": {"method": "r²SCAN", "program": "our DFT code", "energy_above_hull_meV_per_atom": 33, "magnetic_order": "none"}, "run_times": {"this_property": ["Our DFT code, r²SCAN single point with Bader charges (10 atoms, 384 k-points): 51 s on 4 vCPUs (AMD EPYC)."]}}